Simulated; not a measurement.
{"material": "amorphous Al₈₈Hf₁₂ oxide", "nominal_atomic_percent": {"Al": 34.38, "Hf": 4.69, "O": 60.94}, "how_its_cells_were_made": "The learned potential PET-MAD-S 1.6 cooled 6 melts of about 99 atoms (starting temperature 3000 to 3400 K) at 67 to 75 K/ps, with its pressure corrected to DFT's, to 45% of their starting temperature, and then to 300 K in a few ps. VASP, in r²SCAN+rVV10 without spin, then relaxed each glass's atoms and volume at 0 K. Springs kept the hot anions from pairing. So fast a quench leaves more disorder than a real glass has, and the composition may really crystallise or unmix.", "cell": "Number 3 of 6. One cell's values scatter about the glass's.", "atoms_in_the_cell": {"Al": 34, "Hf": 5, "O": 61}, "structure": {"method": "A learned potential's quench, last relaxed in r²SCAN+rVV10 by our DFT code.", "cubic_cell_side_angstrom": 10.344, "positions_angstrom": {"Al": [[9.18, 9.81, 1.37], [1.68, 9.38, 0.58], [8.18, 6.62, 3.12], [3.77, 5.34, 4.09], [2.2, 2.78, 7.73], [10.25, 7.09, 5.98], [7.9, 3.68, 10.05], [2.57, 1.98, 1.57], [7.98, 9.92, 7.13], [3.82, 0.65, 9.49], [7.05, 1.1, 2.07], [9.09, 4.31, 4.86], [9.71, 9.38, 9.04], [6.19, 1.84, 8.1], [3.5, 2.72, 4.45], [1.41, 7.26, 8.62], [6.93, 4.09, 6.97], [3.67, 0.86, 6.5], [6.45, 1.38, 5.09], [5.56, 6.0, 1.54], [10.19, 1.84, 3.09], [7.46, 9.21, 4.19], [9.21, 2.44, 7.64], [3.69, 7.74, 2.45], [4.48, 0.33, 3.28], [5.26, 8.94, 7.82], [4.12, 7.65, 10.1], [0.09, 9.38, 3.61], [9.68, 6.3, 0.45], [5.34, 2.73, 0.8], [6.39, 3.88, 3.41], [7.27, 7.1, 6.3], [0.68, 0.42, 6.19], [0.25, 2.07, 10.23]], "Hf": [[4.3, 6.04, 7.46], [7.04, 8.21, 0.11], [0.98, 5.25, 3.17], [2.56, 4.79, 10.1], [2.68, 8.07, 5.35]], "O": [[6.16, 2.62, 6.4], [0.68, 6.07, 9.63], [2.65, 0.54, 0.5], [2.36, 6.78, 3.55], [1.53, 3.03, 9.41], [2.72, 8.03, 0.97], [4.3, 5.79, 0.31], [5.87, 4.26, 1.78], [7.18, 6.79, 1.69], [2.91, 1.19, 8.12], [6.24, 10.14, 3.42], [4.27, 9.33, 9.31], [6.25, 5.68, 6.7], [1.38, 7.19, 6.89], [7.71, 4.97, 3.93], [1.44, 4.85, 1.36], [5.18, 8.0, 1.17], [6.79, 3.6, 8.63], [5.16, 1.79, 9.57], [0.8, 2.17, 1.6], [7.94, 9.18, 8.8], [4.66, 1.12, 4.92], [8.37, 5.3, 10.29], [10.0, 0.37, 10.2], [0.58, 8.33, 4.87], [6.67, 8.67, 6.72], [0.48, 2.01, 7.05], [8.62, 3.74, 6.47], [4.88, 3.92, 4.32], [7.19, 2.46, 0.77], [4.73, 6.37, 3.05], [7.43, 7.47, 4.55], [3.25, 4.35, 8.04], [3.65, 9.07, 3.64], [0.25, 0.64, 4.41], [8.88, 0.98, 2.35], [9.32, 2.9, 9.34], [5.19, 1.31, 1.9], [8.85, 7.02, 6.94], [9.73, 6.27, 2.28], [2.9, 2.47, 6.07], [2.34, 10.05, 6.02], [10.16, 5.7, 4.93], [0.62, 9.53, 1.97], [5.67, 7.41, 8.91], [1.07, 8.83, 9.29], [7.88, 1.26, 7.79], [9.21, 8.12, 0.29], [4.1, 8.09, 6.8], [9.85, 9.82, 7.21], [10.09, 3.45, 3.75], [3.56, 3.21, 0.79], [7.03, 2.29, 3.68], [3.05, 6.8, 8.9], [2.49, 4.11, 3.88], [3.0, 1.52, 3.19], [7.77, 0.16, 5.41], [3.54, 6.06, 5.66], [7.38, 9.92, 1.0], [5.26, 0.38, 7.35], [8.82, 8.85, 3.09]]}}, "density": {"method": "The volume that VASP's r²SCAN+rVV10 gave after the learned potential's quench.", "known_error": "It was 4% from the measured density (root mean square) in 45 oxide glasses and dense films.", "g_per_cm3": 4.18}, "thermal_conductivity": {"method": "Calculated by the harmonic theory of Allen and Feldman, in r²SCAN+rVV10 without spin, by our plane-wave PAW DFT code. That relaxed the cell's atoms again at its volume, to 0.003 eV/Å, and found its force constants by perturbation theory, at 500 eV and Γ. They were interpolated to 4×4×4 wavevectors, with the long-ranged forces of the Born charges. A mode's diffusivity sums its couplings to the others by the heat flux, and we gave that sum's delta function a Gaussian's standard deviation of 1.5 meV, which is four spacings of the lower half of the modes. The modes have Bose–Einstein statistics, and the structure is frozen at every temperature. Anharmonicity, the long free paths of sound waves, any electrons' heat and a film's interfaces are left out.", "known_error": "It usually reads low, and it failed its check on films. For about 55 bulk oxide glasses at room temperature, it gave a median 0.8 of the measured value, and 0.65 to 1.1 for eight in ten. About a quarter of those were measured as diffusivities, which we multiplied by our own heat capacities. For 19 oxide and nitride films the median was 0.8 too, but that range was 0.5 to 1.6, and it predicted the changes between one laboratory's films no better than assuming none. In–Zn and In–Ga–Zn oxides read 0.45 to 0.75, and no oxide of Hf or Zr could be checked. Other temperatures are nearly unchecked, and the cold values can be much lower still, as Si₃N₄'s was at 100 K.", "at_300_k_w_per_m_k": 1.28, "along_x_y_and_z_at_300_k_w_per_m_k": [1.19, 1.22, 1.44], "by_temperature_w_per_m_k": {"100 K": 0.465, "150 K": 0.755, "200 K": 0.985, "250 K": 1.16, "300 K": 1.28, "400 K": 1.45, "500 K": 1.55, "600 K": 1.61}}, "dielectric_response": {"method": "Perturbation theory in r²SCAN+rVV10 by our DFT code, on a shifted 2×2×2 mesh, with the ions' part from the harmonic modes at Γ. One soft mode can dominate that part in a cell.", "known_error": "These weren't themselves checked against measurements. In 356 oxide cells both constants were a median 2% above those of a method in VASP, whose static constant erred by about 25% against measured oxides. That one was 1.6 to 1.8 times too high for five of nine films with much La or Zr, and only 0.4 to 0.6 of the four highest measured constants, those of Nb₂O₅, SrTa₂O₆, LaLuO₃ and a bismuth borate.", "electronic_dielectric_constant": 3.02, "static_dielectric_constant": 9.4, "mean_born_charges_e": {"Al": 2.8, "Hf": 4.65, "O": -1.94}}, "run_times": ["r²SCAN+rVV10 relaxation, perturbation theory with a field and Allen–Feldman sums in our DFT code (100 atoms): 419 s on 16 vCPUs (AMD EPYC)."]}